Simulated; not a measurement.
{"material": "amorphous SiO₂/largely crystalline HfO₂ with an oxide layer of 75% Sr and 25% Ba", "family": "dipole layers between amorphous silica and largely crystalline hafnia", "design": {"dopant": "Ba", "codopant": "Sr", "share": 75}, "added_cations_1e14_per_cm2": {"Ba": 1.81, "Sr": 5.44}, "method": "Learned potentials made this structure. NEP89 quenched the two films, and PET-MAD relaxed them, and then, with every mass set to 25 u, melted the middle of the stack at 5000 K, held it at 3200 K for 4.5 ps, cooled it to 1400 K in 9 ps and then to 100 K, and relaxed it. r²SCAN at 500 eV (PAW, Γ point, dipole correction) then relaxed it for up to 12 steps, towards 0.12 eV/Å. Atoms tagged 0 stayed where the potentials put them, and those tagged 2 moved as one body. The undoped stacks' and crystalline oxides' values were calculated beforehand in the DFT code, with the same PAW files. A threshold shift is the vacuum step of a blank, which is the same stack with a layer of HfO₂, less this stack's.", "check_against_measurements": "This method missed its check: for six elements, differences between mean shifts were 0.32 V off, where 0.25 was allowed and predicting no change gives 0.44. That supports a large change's direction, and not its size. The other quantities are unchecked. No measured shift was compared for Ba. Measured with Sr alone, in other stacks: the most negative of five caps of unknown dose (Kirsch et al., Applied Physics Letters, 2008), whose shifts were 0.25 to 0.6 V in size (Sivasubramani et al., VLSI Symposium 2007).", "limits": "There is no silicon channel, gate metal or fixed charge, and the layer was put at the interface by hand. The potentials have no explicit long-range electrostatics. PET-MAD's energies favour large dipoles more than r²SCAN's do, so it probably exaggerates differences between layers. The slab's free faces can set its gap. The melt's height is fixed by an assumed volume for each oxide, which the added thickness mostly repeats.", "note": "This is one small glass. Its step scatters from glass to glass by 0.6 to 1.2 V, depending on the layer, so only the mean of many is a prediction. A state's shares are as the DFT code divides it among the atoms, and another division would give other shares.", "zero_of_the_shifts": "The blank only adds HfO₂ to HfO₂, which should shift nothing, yet its vacuum step lies 0.26 ± 0.05 V from that of the stack with no layer, for an unknown cause. So the zero of these shifts is unsure by about that much, and those from the blank were mostly more negative than the measured ones.", "threshold_shift_of_all_cells_V": {"mean": -1.08, "standard_error": 0.088, "cells": 127, "mean_from_the_stack_with_no_layer": -0.823}, "r2SCAN": {"vacuum_step_hafnia_less_silica_eV": -0.688, "slab_gap_eV": 4.187, "highest_filled_state_shares": {"O": 0.94, "Si": 0.0, "Hf": 0.03, "Sr": 0.02, "Ba": 0.0}, "lowest_empty_state_shares": {"O": 0.4, "Si": 0.0, "Hf": 0.59, "Sr": 0.01, "Ba": 0.0}, "threshold_shift_V": -0.73, "largest_force_left_eV_per_angstrom": 0.099, "dopants": {"Ba": {"effective_coordination_number": 6.71, "oxygen_bond_angstrom": 2.694, "share_of_its_oxygens_on_Si": 0.93, "share_of_its_oxygens_on_Hf": 0.27}, "Sr": {"effective_coordination_number": 5.32, "oxygen_bond_angstrom": 2.542, "share_of_its_oxygens_on_Si": 0.5, "share_of_its_oxygens_on_Hf": 0.67}}, "Si_O_Si_bridges": 40, "oxygens_on_one_Si": 16, "O_O_bonds": 0}, "structure_from_the_learned_potentials": {"cell_angstrom": [10.5, 10.5, 30.0], "elements": "O O O O O O Si O O O O O Si Si O O Si O O Si O O Si Si O O O Si O Si Si O O O O O Si O O O Si O O Si Si Si O Si Si Si Si Si O O Si Si O O O O O Si O O Si O O O O O O O Hf O Hf Hf O Hf Hf Hf O Hf O O O O O O O Hf Hf O Hf Hf O O O O Hf O O O Hf O O O O Hf O O O O O Hf O O O Hf Hf Hf O Hf O O O Hf Hf O O O O O O O O O O Hf Hf O O O Hf O O Sr O Sr Sr O Sr O Ba O Ba Sr O O O Sr", "tags": "1101110100001111010000111111010101100110101000101111100111111001100000012111212122221221212121112122112121121112211121111222212211221222212111221111111111111111", "positions_angstrom": [[9.86, 3.171, 11.368], [4.076, 10.078, 13.629], [5.738, 10.232, 6.609], [1.301, 0.267, 16.388], [2.406, 3.612, 16.411], [4.97, 2.136, 10.248], [6.43, 6.566, 7.838], [7.689, 7.009, 11.561], [1.25, 0.537, 7.723], [0.655, 1.933, 5.602], [3.642, 8.702, 7.048], [6.142, 5.999, 9.359], [6.654, 3.684, 16.004], [3.498, 7.45, 10.916], [10.069, 1.266, 9.377], [5.89, 0.333, 11.951], [0.728, 7.141, 8.239], [2.288, 2.013, 9.714], [9.621, 7.134, 5.692], [8.644, 1.46, 8.577], [10.139, 5.967, 7.996], [3.02, 0.403, 5.93], [5.305, 4.272, 13.299], [9.651, 9.653, 13.162], [10.283, 8.466, 16.319], [7.494, 2.247, 15.984], [8.845, 8.259, 13.569], [1.106, 4.177, 15.597], [0.461, 9.756, 5.497], [4.482, 9.944, 12.109], [0.999, 1.764, 8.759], [5.883, 5.116, 11.987], [2.16, 6.698, 7.586], [0.776, 7.431, 9.794], [7.282, 2.598, 11.8], [4.944, 6.432, 7.123], [1.363, 0.512, 6.106], [7.841, 2.527, 9.422], [0.54, 9.764, 14.052], [7.773, 0.113, 8.351], [3.709, 1.186, 9.83], [8.379, 9.39, 6.18], [8.757, 5.64, 13.72], [7.14, 9.61, 7.237], [4.124, 10.233, 6.987], [3.674, 7.267, 7.758], [4.959, 2.695, 12.811], [10.28, 2.947, 6.587], [8.871, 6.839, 12.712], [0.907, 9.394, 15.591], [0.649, 8.064, 11.264], [8.406, 3.252, 10.758], [10.438, 6.811, 12.073], [0.056, 8.493, 7.643], [9.87, 8.713, 6.19], [5.815, 1.934, 11.638], [10.237, 9.352, 11.63], [2.212, 8.358, 11.543], [6.515, 4.096, 14.416], [4.691, 8.374, 11.642], [2.202, 8.43, 15.77], [9.252, 5.818, 6.64], [8.962, 2.128, 7.125], [3.188, 6.024, 11.499], [6.862, 5.778, 10.845], [9.746, 4.379, 5.996], [3.961, 7.389, 9.354], [6.796, 8.162, 7.901], [7.65, 5.815, 7.045], [4.055, 0.388, 8.48], [0.745, 3.134, 7.902], [3.466, 0.174, 11.057], [5.208, 6.704, 22.973], [9.062, 6.299, 20.828], [3.636, 4.757, 17.518], [8.873, 2.88, 17.53], [5.208, 2.82, 24.446], [7.242, 6.559, 19.894], [3.458, 4.116, 24.076], [1.511, 0.246, 18.398], [1.708, 2.821, 24.449], [6.96, 9.367, 24.074], [10.458, 0.337, 22.688], [6.958, 2.866, 22.492], [3.981, 4.182, 19.342], [5.211, 8.072, 24.444], [5.208, 0.013, 24.498], [1.052, 5.802, 15.705], [3.456, 2.866, 22.491], [1.292, 7.187, 17.208], [3.458, 9.367, 24.074], [8.29, 8.525, 19.946], [6.956, 4.116, 24.076], [0.303, 5.336, 19.813], [6.601, 9.933, 17.174], [1.297, 6.799, 20.815], [3.458, 0.338, 22.684], [8.557, 1.59, 20.903], [8.706, 6.703, 22.974], [10.462, 8.117, 22.488], [5.974, 7.983, 15.358], [6.749, 4.659, 19.888], [10.459, 9.364, 24.075], [1.772, 1.317, 20.875], [3.46, 5.589, 22.687], [1.638, 8.727, 18.619], [5.236, 1.768, 20.745], [1.708, 6.702, 22.972], [10.481, 1.704, 18.301], [10.166, 6.899, 18.543], [5.244, 3.814, 16.754], [8.709, 8.072, 24.445], [8.708, 0.013, 24.503], [6.987, 2.84, 20.338], [7.028, 1.953, 18.549], [1.806, 5.568, 18.385], [10.459, 2.864, 22.494], [10.433, 2.051, 20.299], [10.213, 8.332, 20.143], [3.263, 2.643, 20.305], [3.864, 6.78, 17.315], [5.21, 1.453, 22.973], [3.46, 8.116, 22.489], [1.708, 5.262, 24.499], [5.208, 5.262, 24.501], [5.522, 8.179, 17.233], [1.708, 1.453, 22.976], [8.71, 2.822, 24.449], [7.795, 4.54, 16.815], [3.226, 1.379, 18.664], [8.705, 5.262, 24.502], [6.957, 5.589, 22.686], [4.662, 9.485, 18.704], [6.962, 8.117, 22.488], [1.708, 8.071, 24.443], [6.961, 0.341, 22.686], [1.709, 0.012, 24.501], [5.323, 0.805, 17.848], [10.457, 4.116, 24.078], [1.365, 3.655, 20.236], [6.88, 7.027, 17.999], [0.076, 10.291, 19.872], [8.71, 1.454, 22.977], [10.456, 5.589, 22.688], [4.733, 1.029, 16.085], [3.033, 1.742, 14.689], [9.308, 3.724, 19.386], [8.418, 6.828, 15.918], [6.525, 10.382, 14.742], [5.555, 7.109, 20.763], [1.341, 4.576, 11.898], [10.242, 3.549, 16.264], [3.736, 7.292, 14.126], [8.698, 0.364, 13.457], [9.094, 2.899, 13.866], [3.399, 7.531, 19.899], [1.174, 3.571, 14.092], [8.082, 4.796, 10.509], [4.003, 4.786, 14.002], [6.425, 9.678, 20.551]]}, "structure_after_r2SCAN": {"cell_angstrom": [10.5, 10.5, 30.0], "elements": "O O O O O O Si O O O O O Si Si O O Si O O Si O O Si Si O O O Si O Si Si O O O O O Si O O O Si O O Si Si Si O Si Si Si Si Si O O Si Si O O O O O Si O O Si O O O O O O O Hf O Hf Hf O Hf Hf Hf O Hf O O O O O O O Hf Hf O Hf Hf O O O O Hf O O O Hf O O O O Hf O O O O O Hf O O O Hf Hf Hf O Hf O O O Hf Hf O O O O O O O O O O Hf Hf O O O Hf O O Sr O Sr Sr O Sr O Ba O Ba Sr O O O Sr", "tags": "1101110100001111010000111111010101100110101000101111100111111001100000012111212122221221212121112122112121121112211121111222212211221222212111221111111111111111", "positions_angstrom": [[9.877, 3.151, 11.371], [4.102, 9.986, 13.626], [5.738, 10.232, 6.609], [1.346, 0.078, 16.47], [2.42, 3.427, 16.474], [4.964, 2.102, 10.278], [6.43, 6.566, 7.838], [7.679, 6.95, 11.594], [1.25, 0.537, 7.723], [0.655, 1.933, 5.602], [3.642, 8.702, 7.048], [6.142, 5.999, 9.359], [6.671, 3.546, 16.031], [3.504, 7.4, 10.921], [10.072, 1.26, 9.371], [5.903, 0.268, 11.931], [0.728, 7.141, 8.239], [2.286, 1.984, 9.724], [9.621, 7.134, 5.692], [8.644, 1.46, 8.577], [10.139, 5.967, 7.996], [3.02, 0.403, 5.93], [5.318, 4.189, 13.322], [9.653, 9.546, 13.216], [10.286, 8.309, 16.381], [7.48, 2.096, 16.0], [8.879, 8.136, 13.608], [1.107, 3.968, 15.667], [0.461, 9.756, 5.497], [4.501, 9.882, 12.1], [0.999, 1.764, 8.759], [5.892, 5.034, 12.0], [2.16, 6.698, 7.586], [0.782, 7.443, 9.788], [7.304, 2.532, 11.796], [4.944, 6.432, 7.123], [1.363, 0.512, 6.106], [7.842, 2.522, 9.42], [0.528, 9.663, 14.129], [7.773, 0.113, 8.351], [3.707, 1.156, 9.846], [8.379, 9.39, 6.18], [8.769, 5.517, 13.7], [7.14, 9.61, 7.237], [4.124, 10.233, 6.987], [3.674, 7.267, 7.758], [4.99, 2.612, 12.843], [10.28, 2.947, 6.587], [8.882, 6.739, 12.72], [0.906, 9.233, 15.652], [0.654, 7.998, 11.288], [8.417, 3.226, 10.767], [10.438, 6.723, 12.053], [0.056, 8.493, 7.643], [9.87, 8.713, 6.19], [5.832, 1.874, 11.654], [10.249, 9.282, 11.686], [2.218, 8.28, 11.576], [6.521, 4.012, 14.452], [4.706, 8.317, 11.633], [2.182, 8.234, 15.764], [9.252, 5.818, 6.64], [8.962, 2.128, 7.125], [3.219, 5.958, 11.473], [6.85, 5.733, 10.856], [9.746, 4.379, 5.996], [3.961, 7.389, 9.354], [6.796, 8.162, 7.901], [7.65, 5.815, 7.045], [4.055, 0.388, 8.48], [0.745, 3.134, 7.902], [3.475, 0.112, 11.051], [5.205, 6.516, 23.039], [9.079, 6.113, 20.882], [3.652, 4.583, 17.557], [8.869, 2.678, 17.585], [5.204, 2.632, 24.512], [7.249, 6.364, 19.952], [3.454, 3.928, 24.142], [1.522, 0.044, 18.492], [1.705, 2.633, 24.514], [6.956, 9.18, 24.14], [10.455, 0.15, 22.754], [6.954, 2.679, 22.558], [4.006, 3.952, 19.361], [5.207, 7.885, 24.51], [5.204, -0.175, 24.564], [1.014, 5.59, 15.781], [3.453, 2.678, 22.557], [1.306, 7.007, 17.246], [3.455, 9.179, 24.14], [8.284, 8.335, 20.032], [6.952, 3.929, 24.142], [0.319, 5.143, 19.852], [6.614, 9.766, 17.23], [1.298, 6.6, 20.878], [3.455, 0.151, 22.75], [8.554, 1.407, 20.96], [8.703, 6.515, 23.04], [10.458, 7.929, 22.553], [6.006, 7.82, 15.408], [6.782, 4.465, 19.962], [10.455, 9.176, 24.141], [1.77, 1.119, 20.919], [3.456, 5.401, 22.753], [1.683, 8.541, 18.65], [5.232, 1.575, 20.823], [1.704, 6.515, 23.038], [10.452, 1.482, 18.356], [10.18, 6.712, 18.588], [5.257, 3.669, 16.767], [8.705, 7.884, 24.511], [8.704, -0.174, 24.569], [6.975, 2.64, 20.403], [7.008, 1.774, 18.602], [1.836, 5.4, 18.44], [10.456, 2.676, 22.56], [10.428, 1.86, 20.351], [10.202, 8.124, 20.212], [3.269, 2.445, 20.361], [3.882, 6.606, 17.351], [5.206, 1.266, 23.039], [3.456, 7.928, 22.555], [1.704, 5.074, 24.565], [5.204, 5.075, 24.566], [5.548, 7.999, 17.289], [1.705, 1.265, 23.041], [8.706, 2.634, 24.514], [7.824, 4.375, 16.85], [3.255, 1.162, 18.737], [8.701, 5.075, 24.568], [6.953, 5.401, 22.752], [4.678, 9.275, 18.755], [6.958, 7.93, 22.554], [1.704, 7.883, 24.509], [6.957, 0.153, 22.752], [1.706, -0.176, 24.567], [5.32, 0.618, 17.898], [10.454, 3.929, 24.144], [1.38, 3.466, 20.294], [6.891, 6.846, 18.06], [0.08, 10.074, 19.937], [8.707, 1.266, 23.043], [10.452, 5.401, 22.754], [4.734, 0.844, 16.139], [3.007, 1.532, 14.767], [9.332, 3.536, 19.423], [8.424, 6.653, 15.946], [6.538, 10.24, 14.798], [5.559, 6.907, 20.813], [1.434, 4.473, 12.017], [10.249, 3.317, 16.31], [3.806, 7.212, 14.134], [8.677, 0.243, 13.498], [9.097, 2.779, 13.879], [3.407, 7.312, 19.948], [1.196, 3.379, 14.158], [8.066, 4.759, 10.499], [3.993, 4.712, 13.981], [6.412, 9.485, 20.61]]}, "run_times": ["melt and quench of 2 cells with the learned potential PET-MAD, 64 runs (160 atoms): 2,636 to 7,212 s each on 4 vCPUs (AMD EPYC, Intel Xeon).", "r²SCAN relaxation, 127 runs (160 atoms): 93 to 1,221 s each on 16 vCPUs (AMD EPYC, Intel Xeon).", "HSE06 single point, 4 runs (160 atoms): 686 to 1,504 s each on 16 vCPUs (AMD EPYC, Intel Xeon)."]}